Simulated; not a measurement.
{"formula": "AgZnAlF6", "space_group": "P-31c", "property": "point defect", "of": {"defect": "Al vacancy"}, "method": {"name": "r²SCAN supercell at one k-point, searched from several starting structures in PBEsol, corrected for its size, and set against HSE06's band edges", "program": "VASP 6.6.1, with our DFT code for the band edges and the permittivity, and pydefect 0.10.1 for the correction"}, "notes": ["Charges from +1 to −3 were calculated, in a supercell of 72 atoms whose images lie 10.2 Å apart. There, at one mean-value k-point, away from Γ, VASP relaxed 31 defect structures with PBEsol, and then, with r²SCAN, the best at each charge that the defect held. A relaxation stops, often at its first step in the second functional, once it is predicted to gain under 4 meV more in the first or 8 meV in the second, and that gain is counted. One that runs out of steps may have up to 50 meV left. The size correction (after Kumagai and Oba) uses a static permittivity of 5.9 to 6.0 by axis.", "The remaining notes are on the crystal's structure and ground state.", "r²SCAN puts Cu's and Ag's filled d levels too high, so such a compound's gap is typically 1 to 2 eV too narrow, and can close."], "caution": "Some of these results are doubtful; see the notes after them.", "values": {"stable_charges": null, "transition_levels": null, "formation_energy_with_fermi_level_at_valence_band_top_eV": null, "formation_energy_with_fermi_level_in_mid_gap_eV": null}, "structure": {"cell": {"a": 5.159, "c": 10.248}, "sites": [["Ag", "2b", 0, 0, 0], ["Zn", "2c", "1/3", "2/3", 0.25], ["Al", "2d", "2/3", "1/3", 0.25], ["F", "12i", 0.0313, 0.3894, 0.6501]], "relaxed_in": "r²SCAN", "starting_structure": "a calculated one from the Alexandria database"}, "ground_state": {"method": "r²SCAN", "program": "our DFT code", "energy_above_hull_meV_per_atom": 32, "magnetic_order": "none"}, "notes_on_the_results": {"notes": ["The band edges are HSE06's, by our DFT code, 4.6 eV apart. Aligned by the mean electrostatic potential, HSE06's valence-band top lies 1.14 eV below r²SCAN's, and its conduction-band bottom 0.56 eV above r²SCAN's, whose gap is 2.94 eV with the supercell's settings. Unless it is said below, a deep level stays put while those edges move, so its depth changes by that edge's shift.", "The defect's levels aren't settled, since at a charge of +1 a run didn't finish or didn't settle.", "The study goes on without counting those runs of the defect, so none of the numbers below is settled. As the Fermi level rises through the gap, the defect's charge goes from 0 to −1, then −2, then −3. (0/−1) isn't settled: at a charge of 0, a further hole may well be held like the one before it, but this method can't show by how much. (−1/−2) isn't settled: at a charge of −1, a further hole may well be held like the one before it, but this method can't show by how much. (−2/−3) lies 4.33 eV above the valence-band top and 0.31 eV below the conduction-band bottom: its hole traps itself on a single Ag (one with 5 F neighbours). That comes from the closed shell's own orbital, counted from the band edge, which avoids the self-interaction that spreads such a carrier. This level moves with that edge, so HSE06's shift is no part of its depth. It isn't known whether the defect can turn positive.", "At a charge of −3, its 6 nearest F (at first 1.81 Å away) move about 0.5 Å outwards. At a charge of −2 the defect has the trapped hole. 78% of its orbital is on one Ag, with 13% in all on two F nearby. The Ag's 5 bonds to F, of 2.28 to 2.51 Å, change by between −0.31 and +0.41 Å. The Ag moves 0.74 Å relative to those neighbours.", "Formation energy, not settled: −0.66 eV with the Fermi level in mid-gap (3.48 eV or less at the valence-band top and −5.62 eV at the conduction-band bottom), under the conditions of growth that favour the defect most, with a chemical potential, counted from the element at 0 K, of −10.84 eV for Al, in equilibrium with solid AlF₃ from the Materials Project, solid Ag₂AlF₅ from Alexandria and solid AgF₂ from the Materials Project. Under the conditions that favour it least, it costs 2.38 eV more. Where the energy is below zero, the defect would form until it had moved the Fermi level. These energies put the crystal 32 meV per atom above its competing phases of other formulas, so it is taken as level with them, which narrows the chemical potentials' range or fixes them.", "At a charge of −2 the defect can capture an electron from the conduction-band bottom, which frees 0.31 eV. Its luminescence isn't settled, since its levels aren't, so these numbers are only for information. The atoms then move, by 8.4 amu^½ Å in mass-weighted distance, and give 1.32 eV to phonons, which is more than that, so it gives off no light. Of that relaxation, 0.14 eV is the correction for the cell's size, mostly for the ions' polarisation beyond it. The motion and its forces are only those within the cell. By the forces that set off that motion, the phonons' mean energy is 49 meV, and so the Huang–Rhys factor is 27. The two states' parabolas cross 0.19 eV up, which is the classical barrier to capture without light. Any error in HSE06's gap passes into these energies.", "At a charge of +1 and −1 at least one starting structure didn't settle, or rearranged the whole cell, and is left out. At a charge of −1 or above, the vacancy's holes can bond the anions around it in many ways. So further starting structures brought those anions together, or moved one towards the empty site. The most promising new structures, if any, were also relaxed in r²SCAN, and count where it finds them clearly lower. A still lower one isn't ruled out.", "These further numbers aren't settled. States at a charge of 0 and −1 aren't counted, since this method can't put a further, loosely held hole on the same footing as the trapped first one. If they are counted, then by r²SCAN's own states, at +1, 0, −1, −2 and −3, without the trapped one, (0/−1) lies 1.15 eV above the valence-band top, and (−1/−2) lies 1.91 eV above the valence-band top."], "on_the_method": {"known_error": "This sort of defect wasn't checked systematically, but donors' levels deeper than 0.1 eV were 0.4 eV from measured ones on average, and anion vacancies' 0.6 eV; formation energies were 0.5 eV off for Schottky and Frenkel pairs, nearly all in halides, and a like calculation of neutral oxygen vacancies was 0.8 eV off."}}, "run_times": {"this_property": ["Our DFT code, r²SCAN single point, 2 runs (18 atoms): 7 s (48 k-points) and 13 s (196 k-points) on 4 vCPUs (AMD EPYC).", "Our DFT code, HSE06 single point with band energies (18 atoms, 32 k-points, bands at 2 k-points): 34 s on 16 vCPUs (Intel Xeon).", "Our DFT code, r²SCAN single point with band energies (18 atoms, 108 k-points, bands at 4 k-points): 12 s on 4 vCPUs (AMD EPYC).", "Our DFT code, r²SCAN DFPT Γ-point phonons, permittivity and Born charges with their ground state (18 atoms, 48 k-points, further k-points of its own for the field's response): 45 s on 16 vCPUs (AMD EPYC).", "pydefect, finite-size charge corrections, 31 runs: 2 to 3 s each on 4 vCPUs (AMD EPYC), summing to 80 s.", "Its runs, timed or not, include those on the perfect crystal, and any on an element, but not those behind its hull of competing phases."]}}